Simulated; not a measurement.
{"formula": "Na2Eu2Ti3O10", "space_group": "I4/mmm", "property": "orbital make-up of the electronic states", "method": {"name": "r²SCAN, with Löwdin's projections of the states", "program": "our DFT code", "known_error": "In our tests on 61 crystals, our DFT code and VASP agreed within 0.05 eV on a centre and 1 point on a share nine times in ten, but another choice of orbitals often changes a share by 10 to 60% of itself, and typically moves a centre by 0.1 eV, or by 0.3 for an early metal's d and 0.7 for a metal's p."}, "notes": ["Our DFT code projects the states on free atoms' orbitals, made orthogonal by Löwdin's method, and our own script averages over energy, so counts and shares are approximate.", "A shell's centre is the mean energy of the middle 80% of its filled states, over all its element's atoms, and its marks are the means around their 10% and 90% points. Its count includes its share of the bonds, so a formally empty shell has one too.", "What a shell has below the lowest energy that is counted, as in the 2s bands of N, O and F, is left out, so its count can be short.", "Energies are from the Fermi level, and states are counted down to −12 eV. A shell may have gaps between its marks, so its centre is a mean and needn't be a level. Weight in a distant band can pull a mark far out, and the centre too.", "Densities of states are of both spins, and are converged to about 5%, except beside narrow peaks and in dips. Those at the Fermi level are averaged over about 0.1 eV, so beside a steep edge they take in its tail.", "The rest of the states lies in shells that aren't named, such as most elements' outer s, or in no orbital, as between the atoms. Most metals' empty p shells aren't projected on, so their neighbours' counts and shares take in part of that weight.", "The d shell of Eu is wide enough to take in part of the neighbours' states, so its weight in the filled states and at the Fermi level can be too high.", "These states are calculated without spin–orbit coupling, which would split Eu 4f.", "The remaining notes are on the crystal's structure and ground state.", "r²SCAN can make the volume of a compound of divalent Eu 5% too small. It also binds trivalent Eu too weakly, by about 0.6 eV for each Eu atom beyond its usual error, in our test against measurement.", "r²SCAN can choose the wrong magnetic order in a metal."], "caution": "The crystal's structure or ground state is in some doubt; see the notes after the results.", "structure": {"cell": {"a": 3.82, "c": 28.251}, "sites": [["Na", "4e", 0, 0, 0.2885], ["Eu", "4e", 0, 0, 0.4248], ["Ti", "2a", 0, 0, 0], ["Ti", "4e", 0, 0, 0.1463], ["O", "4c", 0, 0.5, 0], ["O", "4e", 0, 0, 0.0674], ["O", "4e", 0, 0, 0.208], ["O", "8g", 0, 0.5, 0.1317]], "relaxed_in": "r²SCAN", "starting_structure": "a calculated one from the Materials Project"}, "values": {"filled_shells": {"Eu 5d": {"electrons_per_atom": 1.0, "centre_eV": -3.16, "lower_mark_eV": -4.7, "upper_mark_eV": -1.2}, "Eu 4f": {"electrons_per_atom": 6.3, "centre_eV": -1.18, "lower_mark_eV": -1.8, "upper_mark_eV": -0.5}, "Ti 3d": {"electrons_per_atom": 2.0, "centre_eV": -3.47, "lower_mark_eV": -4.7, "upper_mark_eV": -1.6}, "O 2p": {"electrons_per_atom": 4.9, "centre_eV": -2.5, "lower_mark_eV": -4.4, "upper_mark_eV": -0.9}}, "states_at_the_fermi_level_per_eV_per_atom": 0.36, "mean_states_per_eV_per_atom_in_ranges_from_the_fermi_level": {"−1.5 to 0 eV": 0.94, "−0.3 to 0 eV": 0.18, "0 to 0.3 eV": 0.37, "0 to 1.5 eV": 0.076}, "shares_at_the_fermi_level_percent": {"Eu 4f": 71, "O 2p": 26, "Eu 5d": 1, "the rest": 1}, "states_at_the_fermi_level_per_eV_per_atom_of_its_element": {"Eu 5d": 0.025, "Eu 4f": 2.18, "Ti 3d": 0.009, "O 2p": 0.16}}, "ground_state": {"method": "r²SCAN", "program": "our DFT code", "energy_above_hull_meV_per_atom": 59, "magnetic_order": "ferromagnetic", "kind_of_order_is_decided_in_this_method": false}, "notes_on_the_results": {"notes": ["Within 1.5 eV of the Fermi level the density of states, per eV and atom and averaged over about 0.1 eV, is highest (2.25) at −1.45 eV. It stays above half of that from −1.88 to −1.07 eV, which reaches beyond those 1.5 eV. Within 1.5 eV of the Fermi level it is lowest (0.000) at +1.35 eV.", "The remaining notes are on the crystal's structure and ground state.", "Its Eu has a moment of about 6 μB, which marks it as trivalent, or nearly so. The real trivalent ion has no moment in its ground state, since its orbital moment, which is left out here, cancels its spin. r²SCAN also puts its one empty majority-spin 4f level at or just above the Fermi level, which closes any real gap or makes it far too narrow.", "The magnetic order is undecided, since the lowest states are too close to rank with confidence.", "r²SCAN puts europium's filled 4f states too high, which often closes a gap, and then makes its magnetic order unreliable. In that functional the crystal's electrons nearly fill whole bands, so the real one may well be a semiconductor."]}, "run_times": {"this_property": ["Our DFT code, r²SCAN single point with density of states (17 atoms, 9×9×9 k-mesh, 17×17×17 k-mesh for the density of states, spin-polarised): 2.5 min on 16 vCPUs (AMD EPYC)."]}}